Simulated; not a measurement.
{"film": "amorphous In–Ga oxide (In:Ga = 3:1)", "defect": "one added H", "method": "Plane-wave PAW DFT in VASP 6.6.1, with the potentials In_d, Ga_d_GW, Zn, O and H, at 450 eV, in a periodic amorphous cell of about 72 metal atoms, made self-consistent at the one k-point (¼, ¼, ¼). Each run begins with a rough one in PBEsol, which in a charged cell gives a BRMIX warning, as it starts from neutral atoms. Every run is a single point at a structure that r²SCAN relaxed in our DFT code, in a cell that a learned potential had quenched. A defect's structure is a minimum from a search about one site. It needn't be the lowest there, nor its charge the stable one. The cell has one defect for about 100 O, and a uniform background cancels any charge. Its O are matched to the perfect film's by the least movement, which also names any vacant site, and a distance from the defect is from the nearest of that site and its H. r²SCAN and LAK are meta-GGAs, and HSE06 is a screened hybrid. A quadrupole coupling, as NMR sees it, is C_Q = eQV_zz/h, where V_zz is the largest principal value in size of the electric field gradient at the nucleus, with the atoms at rest and no spin. η is that tensor's asymmetry, from 0 to 1, and near 1 the sign of C_Q means little. Q is 2.85783 for ²H, −25.58 for ¹⁷O, 772 for ¹¹⁵In, 107 for ⁷¹Ga and 122 for ⁶⁷Zn, in mb (Pyykkö, Mol. Phys. 116, 1328, 2018), the last good to 8%. The cores are frozen, so their polarisation is left out. The atoms described are any H, any hydroxyl's O, the nearest metal to any H on metal and, where electrons are trapped, the nearby metal or pair of metals whose spheres gain most s electrons in r²SCAN. Beside an H, those must also match the metals that hold the electrons in our DFT code. If that leaves no O or no metal, the most changed one is added, which is that within 4 Å whose 1s level the defect moves most, up or down. In, Ga and Zn count as bonded to O within 2.65, 2.35 and 2.5 Å, and to H within 2.45, 2.2 and 2.25, and H to O within 1.3.", "film's_making": "The film is modelled by 8 cubic, periodic and stoichiometric cells of 180 atoms, with no surface and no hydrogen of their own. A learned potential cooled each from a melt, at 10 K/ps from 1,900 to 700 K, at no pressure. r²SCAN relaxed the cells to zero pressure, though a cube keeps a shear stress of about 1 GPa, and aged them: it put a vacancy (neutral, and +2) or a proton at each O, or a hydride beside each metal atom, relaxed, undid that and relaxed again, and kept any form that was over 0.04 eV lower with no O–O or metal–metal bond. A wider search can still find lower ones. A sputtered or ALD film isn't made so, and its structure may differ.", "known_errors": "Against PySCF's r²SCAN with all electrons in 11 small molecules, the gradients at In, Ga and Zn were on average 10 to 12% too small with the usual potentials, and 2 to 4% with semicore ones, which free the next s and p shells. With either they were about 4% too small at O, and 3% too large at H. In four cells of amorphous InGaZnO₄, semicore potentials raised In's by 10%, Ga's by 9% and Zn's by 4%. No value here is corrected for that. In five defects' cells with the usual potentials, a cutoff of 600 eV or four k-points moved an element's in r²SCAN by under 1% on average. No larger cell was tried, and no second code has repeated a film.", "lab_check": "Against seven measured couplings of Zn, Ga and O in crystalline oxides and hydroxides, r²SCAN's median miss was 20%, which misses our bar of 15%, LAK's 20% and HSE06's 18%. r²SCAN's were 20 to 26% too small at three Ga, 43% at the one Zn, and up to 17% too large at three O. With semicore potentials, which we tried afterwards, its median miss was 18%. We found none at In or H, or in a film.", "series": "Quadrupole couplings: added H atoms in amorphous In–Ga oxide (In:Ga = 3:1)", "cell": {"name": "cell 2, site 144", "atoms_with_no_defect": "In54 Ga18 O108", "side_Å": 13.36, "film's_density_g/cm³": 6.51}, "charge": "−1", "hydrogen_is": "H on metal", "atoms_within_4_Å_of_the_defect_or_described_below,_by_their_numbers_in_this_cell,_xyz_in_Å": "H 180: 0.00 0.00 0.00; In 13: 0.87 1.56 -0.35; In 34: -1.12 -0.88 1.21; O 78: -0.16 -2.47 0.25; O 111: -1.21 2.24 -0.43; O 86: 0.20 0.00 2.60; O 144: 2.09 -1.04 -1.34; O 112: 0.58 1.23 -2.44; O 98: -0.91 -1.29 -2.48; O 93: 2.33 1.40 1.19; O 82: -2.89 0.16 0.71; Ga 65: 2.06 0.02 2.38; In 33: 0.72 -2.51 -1.88; In 7: -1.82 2.43 1.46; Ga 62: -0.70 0.33 -3.33; O 109: 2.68 -1.62 1.73; O 75: 0.91 3.70 -0.16; In 10: 1.36 -3.27 1.55; Ga 66: 3.17 0.17 -2.28; O 147: 2.96 1.91 -1.80; O 107: -2.36 -1.04 3.03", "about_this_form": ["This form came from a search for H on metal, which usually isn't the lowest at this charge: in r²SCAN a hydroxyl beside a metal–metal bond is often lower.", "The film doesn't go back once this defect is undone, so its changes include a lasting rearrangement."], "nuclei": [{"nucleus": "²H of atom 180", "is": "an H on metal", "neighbours_(and_how_many_O_each_metal_has)": "In at 1.82 Å (5 O), In at 1.86 Å (4 O); nearest O at 2.49 and 2.58 Å", "C_Q_MHz": {"r²SCAN": 0.08, "LAK": 0.083, "HSE06": 0.082}, "η": {"r²SCAN": 0.12, "LAK": 0.12, "HSE06": 0.12}}, {"nucleus": "¹⁷O of atom 75", "is": "the most changed O within 4 Å", "neighbours_(and_how_many_O_each_metal_has)": "Ga at 1.78 Å (4 O), In at 2.15 Å (6 O), In at 2.15 Å (5 O)", "from_the_defect_Å": 3.81, "in_the_perfect_film": "Ga at 1.84 Å (4 O), In at 2.15 Å (5 O), In at 2.32 Å (6 O)", "moved_from_there_Å": 0.31, "in_the_perfect_film_in_r²SCAN": {"C_Q_MHz": 4.41, "η": 0.51}, "C_Q_MHz": {"r²SCAN": 4.35, "LAK": 4.04, "HSE06": 4.52}, "η": {"r²SCAN": 0.68, "LAK": 0.71, "HSE06": 0.67}}, {"nucleus": "¹¹⁵In of atom 13", "is": "the nearest metal to an H on metal", "neighbours": "O at 2.12, 2.14, 2.15, 2.19 and 2.56 Å; H at 1.82 Å; nearest metal In at 3.13 Å", "from_the_defect_Å": 1.82, "in_the_perfect_film": "O at 2.08, 2.08, 2.10, 2.28, 2.32 and 2.33 Å; nearest metal Ga at 3.01 Å", "moved_from_there_Å": 0.48, "in_the_perfect_film_in_r²SCAN": {"C_Q_MHz": 304, "η": 0.51}, "C_Q_MHz": {"r²SCAN": 225, "LAK": 225, "HSE06": 234}, "η": {"r²SCAN": 0.25, "LAK": 0.26, "HSE06": 0.24}}], "other_atoms_within_4_Å": {"columns": "the atom (and its neighbours), its distance from the defect in Å, C_Q in MHz in the perfect film in r²SCAN, the same here in r²SCAN, LAK and HSE06, and η here in r²SCAN", "rows": ["In 34 (4 O and 1 H, was 5 O) 1.86 -145 -153 -151 -160 0.69", "O 78 (In4) 2.49 -2.90 -2.98 -2.90 -3.08 0.31", "O 111 (In3) 2.58 4.36 -4.12 -3.94 -4.28 0.84", "O 86 (In2Ga) 2.61 3.76 3.50 3.19 3.70 0.70", "O 144 (In2Ga, was In3Ga) 2.69 1.81 -4.13 -3.91 -4.27 0.82", "O 112 (In2Ga) 2.80 5.04 -4.41 -4.18 -4.59 0.98", "O 98 (In2Ga) 2.94 4.60 4.60 4.25 4.85 0.81", "O 93 (InGa2) 2.96 5.62 5.86 5.40 6.12 0.11", "O 82 (In4, was In3) 2.98 5.55 4.04 3.79 4.24 0.58", "Ga 65 (4 O) 3.14 -11.2 -11.0 -10.9 -11.5 0.42", "In 33 (5 O, was 6 O) 3.22 -66 -167 -165 -177 0.99", "In 7 (5 O, was 4 O) 3.37 -324 -424 -419 -451 0.57", "Ga 62 (4 O) 3.42 13.9 14.2 14.4 14.9 0.43", "O 109 (In3Ga) 3.58 -2.38 -2.64 -2.50 -2.75 0.78", "In 10 (6 O) 3.87 -73 -97 -96 -103 0.07", "Ga 66 (4 O) 3.91 -18.9 17.7 17.7 18.2 0.53", "O 147 (In3Ga) 3.95 2.75 2.70 2.46 2.89 0.74", "O 107 (In3Ga) 3.98 -2.55 -2.53 -2.38 -2.68 0.74"]}, "run_times": ["r²SCAN ground state, with core levels and field gradients, in VASP, 2 runs (180 to 181 atoms): 572 to 739 s each on 16 vCPUs (AMD EPYC, Intel Xeon).", "LAK ground state, with core levels and field gradients, in VASP (181 atoms): 1,063 s on 16 vCPUs (AMD EPYC).", "HSE06 ground state, with core levels and field gradients, in VASP (181 atoms): 3,051 s on 16 vCPUs (Intel Xeon)."]}